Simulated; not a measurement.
{"formula": "Cs2AgErCl6", "space_group": "Fm-3m", "property": "refractive index and optical absorption", "method": {"name": "r²SCAN+rVV10 by independent particles, moved to HSE06's gap, without excitons, local fields, phonons or spin–orbit coupling", "program": "our DFT code", "known_error": "We have no test with 4f electrons held in the core, and in our tests on 54 other crystals with direct gaps over 1.2 eV, it missed the refractive index measured below the gap by 3% on average."}, "notes": ["The 4f electrons of Er are held in the core, so every transition from or to them is missing, and the real crystal can absorb light below these onsets.", "The onsets rest on HSE06's gap, which is too narrow in such halides, and leave out excitons, which lower a real edge and so take back part of that error. In our tests on five, that gap lay from 1.5 eV under the measured edge of absorption to 0.3 above it.", "Coordinates of k are in the reciprocal axes of the conventional cell.", "The remaining notes are on the crystal's structure and ground state.", "Er is calculated as trivalent, with its 4f electrons held in the core, so their moment and levels are left out. Its PAW file is pslibrary's, regenerated with an added f projector that was set by agreement with VASP.", "r²SCAN+rVV10 puts Cu's and Ag's filled d levels too high, so such a compound's gap is typically 1 to 2 eV too narrow, and can close."], "structure": {"cell": {"a": 10.576}, "sites": [["Cs", "8c", 0.25, 0.25, 0.25], ["Ag", "4a", 0, 0, 0], ["Er", "4b", 0.5, 0.5, 0.5], ["Cl", "24e", 0.2551, 0, 0]], "relaxed_in": "r²SCAN+rVV10", "starting_structure": "a calculated one from the Alexandria database"}, "values": {"refractive_index_at_long_wavelengths": 1.75, "electronic_permittivity": 3.05, "refractive_index_at_589_nm": 1.77, "abbe_number": 43, "onset_of_direct_absorption_at_1_per_μm_eV": 5.87, "onset_above_band_gap_eV": 0.55, "onset_of_direct_absorption_at_10_per_μm_eV": 5.95, "direct_absorption_at_589_nm_per_μm": 0, "efficiency_of_an_ideal_solar_cell_0.5_μm_thick_by_direct_absorption_percent": 0.0}, "ground_state": {"method": "r²SCAN+rVV10", "program": "our DFT code", "energy_above_hull_meV_per_atom": 0, "magnetic_order_without_4f_moments": "none"}, "notes_on_the_results": {"notes": ["Every transition is moved up by 1.06 eV, which makes the least direct gap 5.87 eV, as in HSE06. The band gap in HSE06 is 5.32 eV, and without phonons nothing is absorbed between the two.", "The transition across r²SCAN+rVV10's least direct gap, at a point near k = (0.11, 0, 0), is weak: its Kane energy 2|p|²/m is 0.21 eV, as a mean over polarisations. The first transition at that point whose mean Kane energy is 1 eV or more lies 1.07 eV higher. But absorption is strong just above that gap, so the transition across the least direct gap doesn't describe the edge.", "Up to 13 eV, the mean ε₂, smoothed by 0.1 eV, has peaks of 1.2 at 6.1 eV, 5.3 at 7.7 eV and 3.8 at 8.9 eV."]}, "run_times": {"this_property": ["Our DFT code, HSE06 single point with band energies (10 atoms, 16 k-points, bands at 3 k-points): 26 s on 16 vCPUs (Intel Xeon).", "Our DFT code, r²SCAN+rVV10 single point with independent-particle optics (10 atoms, 4×4×4 k-mesh, 103 bands, k·p interpolation between the k-points): 43 s on 4 vCPUs (Intel Xeon).", "Our DFT code, r²SCAN+rVV10 single point with independent-particle optics (10 atoms, 4×4×4 k-mesh, 1 k-point for the optics, 34 empty bands): 30 s on 4 vCPUs (Intel Xeon).", "Together these used 12 vCPU-minutes."]}}